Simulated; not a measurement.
{"formula": "PbNiUO6", "space_group": "P312", "property": "band gap", "method": {"name": "HSE06, without phonons or spin–orbit coupling, but for the values that name the coupling", "program": "dft", "known_error": "In our tests on 44 magnetic insulators of 3d metals, HSE06 missed the measured gap, mostly an edge of absorption, by 0.7 eV on average, and was usually too wide."}, "notes": ["Whether the gap is direct is judged in the zone of the magnetic cell, which is twice as large as the crystal's primitive cell and folds its bands.", "That is with the moments along c, and is only an estimate, since a magnet's band edges may be other states in the two methods.", "The remaining notes are on the crystal's structure and ground state.", "r²SCAN+U can choose the wrong magnetic order, or give one to a crystal that really has none."], "values": {"band_gap_eV": 2.39, "gap_type": "indirect", "least_direct_gap_eV": 2.47, "band_gap_with_spin_orbit_eV": 2.26, "sizes_of_the_largest_moments_within_atomic_spheres_μB": {"Ni": 1.69}}, "structure": {"cell": {"a": 5.28, "c": 4.776}, "sites": [["Pb", "1a", 0, 0, 0], ["Ni", "1d", "1/3", "2/3", 0.5], ["U", "1f", "2/3", "1/3", 0.5], ["O", "6l", 0.3397, -0.001, 0.7361]], "relaxed_in": "r²SCAN+U (U = 2.4 eV on Ni and 1 eV on uranium)", "starting_structure": "a calculated one from the Alexandria database"}, "ground_state": {"method": "r²SCAN+U", "program": "dft", "energy_above_hull_meV_per_atom": 57, "band_gap_eV": 1.49, "band_gap_with_spin_orbit_eV": 1.36, "magnetic_order": "antiferromagnetic"}, "notes_on_the_results": {"notes": ["The gap with spin–orbit coupling is HSE06's, less the 0.13 eV that the coupling takes from the gap in r²SCAN+U on this structure."]}, "run_times": {"this_property": ["HSE06 single point with band energies (18 atoms, 48 k-points, bands at 4 k-points, spin-polarised): 3.5 min on 16 vCPUs (Intel Xeon)."]}}